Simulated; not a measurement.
{"formula": "LaC2", "space_group": "I4/mmm", "property": "relaxed structure and ground state", "method": {"name": "B3LYP", "program": "dft", "in_general": "The crystal is relaxed with density functional theory in a plane-wave PAW code, using B3LYP, a hybrid functional that was fitted to molecules, with a fifth of exact exchange, with spin. DFT starts from a learned potential's guess (PET-MAD or PET-OMat) where that lies near the starting structure, and from the starting structure too where the guess goes far. A few collinear magnetic orders are tried wherever a moment survives, and the relaxation keeps the starting symmetry unless such an order lowers it. All this is at 0 K, for perfectly ordered crystals, without zero-point energy, spin–orbit coupling, a Hubbard U or long-range dispersion forces. Here r²SCAN relaxes each crystal first and searches its magnetic orders. B3LYP then relaxes it again on a coarser k-mesh, and its energy is corrected to the usual mesh by the change that r²SCAN shows between the two. In HSE06, where we tested it, that leaves an error of about 2 meV per atom in an insulator, and up to 20 in a metal. Where both functionals give a crystal no moments and a gap of over 0.15 eV, and r²SCAN shows that the coarser mesh displaces its structure, that is corrected in the same way."}, "notes": ["B3LYP began from r²SCAN's result, and ran on a coarser k-mesh. Its energy is corrected to the usual mesh by the change that r²SCAN shows between the two, which in a metal leaves it uncertain by 5 to 20 meV per atom."], "values": {"volume_Å3_per_atom": 17.65, "density_g_per_cm3": 5.11, "formation_energy_eV_per_atom": -0.332, "band_gap_eV": 0.0, "magnetic_order": "none"}, "structure": {"cell": {"a": 4.009, "c": 6.589}, "sites": [["La", "2a", 0, 0, 0], ["C", "4e", 0, 0, 0.403]], "relaxed_in": "B3LYP", "starting_structure": "a measured one from the Crystallography Open Database", "before_relaxation": {"space_group": "I4/mmm", "cell": {"a": 3.934, "c": 6.572}, "sites": [["La", "2a", 0, 0, 0], ["C", "4e", 0, 0, 0.403]]}}, "measured": ["Measured at an unlisted temperature: a = 3.934 Å and c = 6.572 Å (Atoji et al., Journal of the American Chemical Society 80, 1804, 1958; COD 4124622). The relaxed volume is 4.1% larger. In the measured cell, the relaxed fractional coordinates put every atom within 0.01 Å of its measured place."], "notes_on_the_results": {"notes": ["Relaxed LaC₂: space group I4/mmm, 3 atoms in the primitive cell, 17.65 Å³ per atom, 5.11 g/cm³", "Neighbours: La has 10 C (2 at 2.66 and 8 at 2.91 Å) and 4 La at 4.01 Å. C has 1 C at 1.28 Å and 5 La (1 at 2.66 and 4 at 2.91 Å).", "Formation energy: −0.332 eV per atom, from double hcp La (space group P6_3/mmc) and graphite (space group P6_3/mmc).", "Magnetism: no moments. No lower state with moments came from a search in r²SCAN.", "r²SCAN had relaxed the crystal to 17.13 Å³ per atom.", "Band gap (B3LYP): none, so it is a metal."]}, "run_times": {"this_calculation": ["r²SCAN single point, 6 runs (3 atoms): from 2 s (600 k-points, light settings) to 6 s (4,000 k-points) on 4 vCPUs, summing to 24 s.", "r²SCAN relaxation (3 atoms, 800 k-points, 5 steps): 6 s on 4 vCPUs (Intel Xeon).", "r²SCAN relaxation (3 atoms, 4,000 k-points, 4 steps): 9 s on 16 vCPUs (Intel Xeon).", "B3LYP relaxation (3 atoms, 432 k-points, 6 steps): 3.0 min on 16 vCPUs (Intel Xeon).", "Together these used 52 vCPU-minutes."]}}